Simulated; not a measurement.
{"subject": "Segregation of Zr in place of Al to the (211) twin boundary of CuAl2 (θ phase)", "series": ["Guests in place of Al at the (211) twin boundary of CuAl2 (θ phase), in which the guest changes", "Zr in place of Al at the grain boundaries of CuAl2 (θ phase), in which the boundary changes"], "method": "Plane-wave PAW r²SCAN, at a cutoff of 450 eV, with no spin–orbit coupling, zero-point energy or entropy. The periodic cell has 144 sites and one guest for every 0.74 nm² of the boundary, 8.4 Å from its images. Its size is fixed, and its second boundary, whose atoms are held, is 14.1 Å away. The learned potential PET-MAD proposed forms at the boundary from 71 starts. r²SCAN relaxed 8 of those forms, mostly the likeliest to be lowest. The perfect crystal, in a cell of 96 sites, was searched likewise. Throughout, the perfect crystal included, the guest replaces one Al atom. It may prefer another sort of site, which isn't compared here. A guest beside a vacancy wasn't tried, and a large one may lie lower there. Relaxations ran to 0.015 eV/Å, looser than the program's default, on 5 k-points with a Gaussian smearing of 0.25 eV. Each energy is a single point on 27 k-points, at a smearing of 0.15 eV, with a search for lower electronic states, extrapolated to no smearing. In those the program solves a few k-points and interpolates to the rest, which isn't its default, and the search's trials take a coarser mesh. The other cells' meshes are about as dense. The other methods are such single points on r²SCAN's lowest structures, scaled to their own volume of CuAl2: PBEsol (360 eV, lengths × 1.0011) and RPBE (360 eV, lengths × 1.0199). Neighbours are an element's atoms up to 1.25 times as far as its nearest. A Bader charge is left out where the program warned that the basins are ill-defined. A segregation energy is a form's energy less that of the guest's lowest form in the perfect crystal, so a negative one means that the boundary binds it. Whether the guest would dissolve or precipitate isn't tested.", "known_errors": "In our tests on 6 cases in conducting compounds, twice the area moved the lowest segregation energy by 0.03 eV on average (3% of the mean size, and at most 0.05 eV), and the change in the work of separation by 0.02 eV on average (2% of the mean size, and at most 0.03 eV). Harder searches on other potentials found a form over 0.05 eV lower, in the bulk or at the boundary, in 1 of 20 random cases, and on the faces in 1 of 20. The wider cells were of NiAl, RuAl and TiN, the searches were in those, ZrN and TaN, and neither had a silicide or an antisite.", "lab_check": "Too few measurements could be compared to pass or fail our segregation energies in conducting compounds. Against the only one, a loosely measured free energy in NiAl, r²SCAN bound the guest too strongly, by 438% of the measured size.", "clean_boundary": {"method": "r²SCAN", "crystal": "θ phase", "disorientation_deg": 68.16, "energy_J_m2": 0.283, "excess_volume_A": -0.0, "work_of_separation_J_m2": 2.2, "roomiest_hole_radius_A": 2.11, "roomiest_hole_radius_in_the_bulk_A": 1.85, "repeat_in_coincidence_cells": 1, "found_by": "A search of 873 trials on interatomic potentials, ranked by the learned PET-MAD, varied the grains' slide, the boundary's number of atoms and its repeat, at the crystal's composition. r²SCAN relaxed the lowest candidates, and this is the lowest of those that ended soundly, or the simplest that ties with it."}, "in_the_perfect_crystal": [{"form": "in place of Al", "r²SCAN": {"site_without_the_guest": {"neighbours": "4 Cu at a mean 2.56 Å and 11 Al at a mean 3.04 Å", "Voronoi_volume_A3": 15.6}, "guest_off_that_site_A": 0.68, "guest_to_neighbours_A": {"Al": [2.79, 2.91, 2.91, 2.91, 2.91, 3.04, 3.04, 3.14, 3.14], "Cu": [2.86, 2.87, 2.87, 2.87]}, "guest_Voronoi_volume_A3": 17.8, "largest_move_of_the_host_A": 0.77, "guest_Bader_charge_e": 1.21}}], "at_the_boundary": [{"form": "in place of Al, 1.1 Å from the plane", "such_places_per_nm2": 2.71, "r²SCAN": {"site_without_the_guest": {"neighbours": "5 Cu at a mean 2.59 Å and 9 Al at a mean 3.00 Å", "Voronoi_volume_A3": 15.3}, "guest_off_that_site_A": 0.36, "guest_to_neighbours_A": {"Cu": [2.7, 2.76, 2.79, 2.83, 2.96, 3.02, 3.11], "Al": [2.75, 2.9, 2.91, 2.93, 2.94, 2.95, 3.01, 3.36, 3.39]}, "guest_Voronoi_volume_A3": 16.4, "largest_move_of_the_host_A": 0.32, "guest_Bader_charge_e": 1.28, "segregation_energy_eV": -0.39}}, {"form": "in place of Al, 2.8 Å from the plane", "such_places_per_nm2": 2.71, "r²SCAN": {"site_without_the_guest": {"neighbours": "4 Cu at a mean 2.58 Å and 11 Al at a mean 3.05 Å", "Voronoi_volume_A3": 15.7}, "guest_off_that_site_A": 0.63, "guest_to_neighbours_A": {"Al": [2.77, 2.84, 2.89, 2.96, 2.98, 3.06, 3.07, 3.08, 3.19], "Cu": [2.85, 2.87, 2.88, 2.88, 3.29]}, "guest_Voronoi_volume_A3": 17.8, "largest_move_of_the_host_A": 0.64, "segregation_energy_eV": -0.21}}, {"form": "in place of Al, 1.0 Å from the plane", "such_places_per_nm2": 2.71, "r²SCAN": {"site_without_the_guest": {"neighbours": "3 Cu at a mean 2.50 Å and 10 Al at a mean 3.01 Å", "Voronoi_volume_A3": 16.0}, "guest_to_neighbours_A": {"Cu": [2.65, 2.71, 2.74, 3.24], "Al": [2.77, 2.84, 2.9, 2.97, 3.04, 3.04, 3.13, 3.13, 3.15, 3.22, 3.26]}, "guest_Voronoi_volume_A3": 17.1, "largest_move_of_the_host_A": 0.27, "segregation_energy_eV": -0.18}}, {"form": "in place of Al, 1.5 Å from the plane", "such_places_per_nm2": 2.71, "r²SCAN": {"site_without_the_guest": {"neighbours": "4 Cu at a mean 2.63 Å and 10 Al at a mean 2.96 Å", "Voronoi_volume_A3": 15.4}, "guest_off_that_site_A": 0.32, "guest_to_neighbours_A": {"Cu": [2.73, 2.77, 2.78, 2.88], "Al": [2.8, 2.82, 2.82, 2.87, 2.98, 3.11, 3.13, 3.13, 3.19, 3.27]}, "guest_Voronoi_volume_A3": 17.0, "largest_move_of_the_host_A": 0.41, "guest_Bader_charge_e": 1.1, "segregation_energy_eV": -0.13}}, {"form": "in place of Al, 4.0 Å from the plane", "such_places_per_nm2": 2.71, "r²SCAN": {"site_without_the_guest": {"neighbours": "4 Cu at a mean 2.55 Å and 11 Al at a mean 3.04 Å", "Voronoi_volume_A3": 15.5}, "guest_off_that_site_A": 0.61, "guest_to_neighbours_A": {"Cu": [2.78, 2.84, 2.85, 2.89], "Al": [2.78, 2.92, 2.92, 2.94, 2.95, 3.03, 3.04, 3.04, 3.14]}, "guest_Voronoi_volume_A3": 17.6, "largest_move_of_the_host_A": 0.7, "segregation_energy_eV": 0.05}}, {"form": "in place of Al, 3.3 Å from the plane", "such_places_per_nm2": 2.71, "r²SCAN": {"site_without_the_guest": {"neighbours": "4 Cu at a mean 2.56 Å and 11 Al at a mean 3.03 Å", "Voronoi_volume_A3": 15.5}, "guest_off_that_site_A": 0.35, "guest_to_neighbours_A": {"Cu": [2.74, 2.76, 2.78, 2.79], "Al": [2.83, 2.95, 2.95, 2.95, 2.97, 2.97, 2.99, 3.08, 3.1, 3.32, 3.44]}, "guest_Voronoi_volume_A3": 17.0, "largest_move_of_the_host_A": 0.46, "segregation_energy_eV": 0.06}}, {"form": "in place of Al, 1.4 Å from the plane (the roomiest site)", "such_places_per_nm2": 2.71, "r²SCAN": {"site_without_the_guest": {"neighbours": "3 Cu at a mean 2.57 Å and 10 Al at a mean 3.00 Å", "Voronoi_volume_A3": 16.5}, "guest_to_neighbours_A": {"Cu": [2.65, 2.78, 2.78], "Al": [2.87, 2.87, 2.94, 2.97, 2.97, 2.99, 3.03, 3.04, 3.25, 3.34, 3.4, 3.51]}, "guest_Voronoi_volume_A3": 17.7, "largest_move_of_the_host_A": 0.2, "segregation_energy_eV": 0.13}}, {"form": "in place of Al, 1.1 Å from the plane (the tightest site)", "such_places_per_nm2": 2.71, "r²SCAN": {"site_without_the_guest": {"neighbours": "3 Cu at a mean 2.49 Å and 10 Al at a mean 2.94 Å", "Voronoi_volume_A3": 15.2}, "guest_off_that_site_A": 0.66, "guest_to_neighbours_A": {"Cu": [2.76, 2.77, 2.8], "Al": [2.79, 2.8, 2.85, 2.92, 2.99, 3.0, 3.07, 3.1, 3.24, 3.32]}, "guest_Voronoi_volume_A3": 17.7, "largest_move_of_the_host_A": 0.7, "segregation_energy_eV": 0.57}}], "lowest_form": {"segregation_energy_eV": {"r²SCAN": -0.39, "PBEsol": -0.47, "RPBE": -0.4}, "agreement": "The methods agree on the sign. In r²SCAN, PBEsol and RPBE the boundary binds the guest. They span 0.08 eV, or 17% of the largest."}, "cohesion": {"method": "The cell is parted at the weakest cut that was found for the clean boundary (others may be as weak) by 13 Å of vacuum, with a dipole correction, and relaxed. The change in the work of separation is the guest's energy on the faces less that in its lowest form at the boundary (Rice and Wang's measure), so a positive one strengthens it and a negative one embrittles it. This is ideal brittle parting, with no plasticity, and it matters only as far as the guest gathers there. r²SCAN relaxed 4 of the potential's forms on the faces.", "lab_check": "Too few measurements could be compared to pass or fail our changes to cohesion in conducting compounds. r²SCAN had the right sign for 0 of 2 guests that mechanical tests find to strengthen NiAl's boundaries, or for 2 of 2 with the guest left where the cut finds it. No other compound was checked.", "with_the_guest_in_its_lowest_form_on_or_just_under_either_face": {"form": "in place of Al, 3.4 Å beneath the outermost plane of a face that ends in Al and Cu", "r²SCAN": {"site_without_the_guest": {"neighbours": "4 Cu at a mean 2.58 Å and 10 Al at a mean 2.97 Å", "Voronoi_volume_A3": 15.3}, "guest_off_that_site_A": 0.69, "guest_to_neighbours_A": {"Al": [2.75, 2.9, 2.91, 2.93, 2.94, 3.01, 3.02, 3.06, 3.2, 3.34], "Cu": [2.87, 2.89, 2.93, 3.0, 3.55, 3.57]}, "guest_Voronoi_volume_A3": 17.7, "largest_move_of_the_host_A": 0.76, "change_in_work_function_eV": 0.04, "segregation_energy_eV": -0.08}, "change_in_work_of_separation_eV_per_guest": {"r²SCAN": 0.31, "PBEsol": 0.41, "RPBE": 0.32}, "at_this_coverage": {"r²SCAN": {"J_m2": 0.07, "percent_of_the_clean_work": 3.1}}, "agreement": "The methods agree on the sign. In r²SCAN, PBEsol and RPBE it raises the work of separation of the boundary. They span 0.10 eV, or 24% of the largest."}, "with_the_guest_left_where_that_cut_finds_it": {"form": "in place of Al, 0.3 Å beneath the outermost plane of a face that ends in Al and Cu", "r²SCAN": {"site_without_the_guest": {"neighbours": "4 Cu at a mean 2.49 Å and 7 Al at a mean 3.07 Å"}, "guest_off_that_site_A": 0.33, "guest_to_neighbours_A": {"Cu": [2.65, 2.69, 2.71, 2.71], "Al": [2.94, 2.98, 3.0, 3.01, 3.06, 3.26, 3.34]}, "largest_move_of_the_host_A": 0.28, "guest_Bader_charge_e": 1.33, "change_in_work_function_eV": -0.1}, "change_in_work_of_separation_eV_per_guest": {"r²SCAN": 1.17, "PBEsol": 1.12, "RPBE": 1.11}, "at_this_coverage": {"r²SCAN": {"J_m2": 0.25, "percent_of_the_clean_work": 11.5}}}}, "structure": {"about": "The lowest form at the boundary, relaxed in r²SCAN, in Å, from the guest outwards. The boundary is normal to z.", "cell": [[6.84, -4.802, 0.0], [1.689, 9.603, 0.0], [0.0, 0.0, 28.107]], "atoms": "Zr 0.00 0.00 0.00; Cu 1.35 1.07 -2.08; Al -1.29 0.29 2.42; Cu -1.15 -2.35 -0.88; Cu -0.24 2.62 -0.95; Cu -2.70 -0.70 0.46; Al 2.76 -0.62 -0.63; Al 2.02 2.10 0.06; Al 1.08 -1.31 2.38; Al 1.11 -2.72 0.12; Al 0.46 -1.33 -2.60; Cu -1.16 -2.22 1.58; Al -2.47 1.72 -0.12; Cu -0.30 2.60 1.51; Cu 1.21 1.14 2.63; Al -1.02 1.33 -2.91; Al -2.56 -0.75 -2.09; Al 3.57 0.71 1.89; Cu 2.80 -0.48 -3.17; Cu 0.43 -3.83 -1.97; Cu -1.83 4.12 0.39; Cu 0.36 -3.67 2.73; Al 1.31 3.50 -2.70; Al 1.99 3.52 2.27; Al -2.61 2.92 2.57; Al -3.47 -1.91 2.59; Al 2.83 -2.95 -2.46; Cu 2.71 -0.36 3.94; Al -1.12 -2.14 4.15; Al 3.69 1.85 -2.49; Al 0.61 4.81 -0.19; Al 1.33 1.07 -4.57; Al -0.27 2.65 4.11; Al 0.39 0.01 4.90; Al -1.91 -3.46 -2.96; Al -1.74 4.07 -2.21; Al -1.03 -1.10 -4.83; Al 2.70 -4.05 1.90; Al -2.68 0.53 4.59; Al -0.37 5.07 2.36; Al 1.89 -2.69 4.61; Al 1.88 -5.36 -0.52; Al 2.71 2.10 4.57; Cu -1.04 1.37 -5.46; Cu -2.53 2.85 -4.31; Cu -3.39 -1.92 -4.30; Al 1.94 -1.63 -5.25; Al 0.45 -3.75 -4.52; Al -3.39 0.54 -4.92; Al -0.22 3.73 -4.89; Cu 1.98 -5.26 -3.09; Cu -3.46 -1.82 5.13; Cu -2.59 3.00 5.13; Cu -1.08 1.53 6.29; Cu 0.44 -0.09 -6.66; Cu -1.89 -3.39 -5.49; Cu 1.86 -5.16 3.95; Al 2.81 3.22 -5.26; Al -1.73 6.56 -0.11; Al -0.46 -4.82 4.91; Al 2.76 -0.27 6.49; Al -1.80 5.32 4.55; Al -1.93 -0.80 6.92; Al 0.43 -2.42 6.81; Al 1.27 2.39 6.81; Cu -1.92 -3.27 6.28; Cu 0.42 0.06 7.44; Al 0.44 2.39 -7.28; Al -0.41 -2.41 -7.28; Al -2.52 5.34 -4.94; Al 2.78 0.76 -7.15; Al -1.91 0.24 -7.59; Al -2.55 2.90 -6.85; Al -3.40 -1.88 -6.86; Al -1.09 4.00 6.93; Cu 1.93 -1.58 -7.80; Al -3.42 1.85 7.24; Cu -0.40 -4.88 -6.66; Al 1.95 -4.04 -7.14; Al 1.91 -5.07 6.50; Cu -0.43 -4.74 7.45; Cu 2.77 3.23 -7.81; Cu 1.94 -1.40 8.61; Al -1.05 1.63 8.83; Al -1.08 5.04 -7.58; Al 0.40 -0.09 -9.20; Al 1.96 1.08 9.22; Al -1.89 -3.17 8.83; Al -0.40 -1.04 9.57; Cu 2.78 3.40 8.61; Cu -3.42 1.76 -8.96; Al -3.39 -0.53 9.17; Al -1.07 2.61 -9.49; Al -1.92 -2.19 -9.49; Al 1.12 -3.73 9.22; Al 3.46 -0.57 -9.54; Al -2.58 6.65 7.24; Al 0.44 3.76 9.58; Al 1.91 2.06 -9.93; Cu -1.91 0.29 -10.15; Al 1.06 -2.74 -9.94; Al -0.43 -4.89 -9.21; Al -2.55 4.27 9.17; Cu -3.38 1.94 9.78; Cu -1.88 0.51 10.98; Al 2.61 -5.37 -9.53; Al 1.98 -1.31 11.13; Cu -1.07 5.09 -10.14; Cu -2.58 6.56 -8.97; Cu -0.46 -1.26 -11.38; Al 0.47 1.39 11.42; Al 1.97 -0.38 -11.70; Cu 0.38 3.54 -11.38; Al -0.38 -3.41 11.42; Al -0.43 1.17 -11.88; Al -2.74 -1.82 11.62; Al -1.90 2.98 11.62; Cu -2.53 6.74 9.78; Al -3.45 1.87 -11.50; Cu -0.36 -0.93 12.12; Cu -1.03 5.31 10.98; Al 3.48 0.78 11.90; Al -1.27 -3.63 -11.88; Al -2.80 -0.76 -12.18; Cu 0.48 3.88 12.12; Al 1.13 -6.12 11.13; Cu 1.90 2.07 -12.49; Cu 1.05 -2.73 -12.49; Al 2.64 -4.02 11.90; Al 1.13 -5.18 -11.70; Al -1.95 4.04 -12.18; Cu 1.18 -2.47 13.17; Cu 2.02 2.33 13.17; Al -2.61 6.67 -11.50; Al -1.82 0.66 13.55; Al 1.14 0.08 13.83; Al -1.07 -1.99 -13.92; Cu 3.52 0.70 -13.65; Al -0.23 2.82 -13.92; Al 3.41 -1.73 13.89; Cu 2.68 -4.10 -13.65; Al 0.30 -4.72 13.83; Al -0.98 5.47 13.55; Al 2.57 -6.53 13.89"}, "run_times": ["relaxations with the learned potential PET-MAD, which propose the guest's sites, 3 runs (96 to 144 atoms): 84 to 287 s each on 16 vCPUs (AMD EPYC, Intel Xeon).", "r²SCAN relaxation, 25 runs (96 to 144 atoms): 84 to 963 s each on 8 vCPUs (AMD EPYC, AMD EPYC 9755, Intel Xeon).", "r²SCAN single point, with a search for lower electronic states, in the DFT code, 2 runs (96 atoms): 331 to 375 s each on 8 vCPUs (AMD EPYC).", "PBEsol stresses of the perfect crystal, for its lattice, in the DFT code (6 atoms): 51 s on 16 vCPUs (AMD EPYC).", "PBEsol single point, with a search for lower electronic states, in the DFT code, 2 runs (96 atoms): 137 to 158 s each on 8 vCPUs (AMD EPYC).", "RPBE stresses of the perfect crystal, for its lattice, in the DFT code (6 atoms): 49 s on 16 vCPUs (AMD EPYC).", "RPBE single point, with a search for lower electronic states, in the DFT code, 2 runs (96 atoms): 138 to 163 s each on 8 vCPUs (AMD EPYC).", "r²SCAN single point, with a search for lower electronic states, in the DFT code (144 atoms): 36 s on one H100.", "r²SCAN single point, with a search for lower electronic states, in the DFT code, 11 runs (144 atoms): 443 to 1,753 s each on 16 vCPUs (AMD EPYC, Intel Xeon).", "PBEsol single point, with a search for lower electronic states, in the DFT code, 3 runs (144 atoms): 211 to 309 s each on 16 vCPUs (AMD EPYC, Intel Xeon).", "PBEsol single point, with a search for lower electronic states, in the DFT code (144 atoms): 15 s on one H200.", "RPBE single point, with a search for lower electronic states, in the DFT code, 3 runs (144 atoms): 253 to 306 s each on 16 vCPUs (AMD EPYC, Intel Xeon 6975P-C).", "RPBE single point, with a search for lower electronic states, in the DFT code (144 atoms): 18 s on one H200.", "r²SCAN single point, with a search for lower electronic states, in the DFT code (144 atoms): 44 s on one H200.", "PBEsol single point, with a search for lower electronic states, in the DFT code (144 atoms): 22 s on one H100.", "RPBE single point, with a search for lower electronic states, in the DFT code (144 atoms): 27 s on one H100."]}